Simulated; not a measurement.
{"formula": "Ta2O5", "space_group": "C2/m", "property": "relaxed structure and formation energy", "method": {"name": "r²SCAN", "program": "dft", "known_error": "On oxides and halides in our tests, it missed measured formation enthalpies by 0.07 eV per atom and volumes by 1% on average. Its competing phases and elements may have used one too. Put on one zero, their energies agreed within 0.13 meV per atom in nine of ten, but about one magnetic run in fifty ended in another state."}, "notes": ["A learned potential took the relaxation's first steps, and DFT finished it. No distortion of lower symmetry was looked for, except any that an order of spins or orbitals brings, so the crystal may be unstable against one.", "The values with spin–orbit coupling rest on a further run, with no atom moved. All the others leave it out.", "The hull is built from a list of measured and predicted phases of these elements, in the same method. Most of those were relaxed by a learned potential and then loosely by DFT, which in a few left the potential's cell as it was.", "In our tests the cohesive energies of 22 transition metals missed by 0.4 eV per atom on average, and a compound carries its elements' errors in proportion.", "A label such as O1 counts that element's sites, in the structure's order.", "The formation energy is relative to bcc Ta and O₂ molecules.", "In a wide-gap oxide of Ti, V, Nb, Ta, Mo or W, the gap in r²SCAN is typically 0 to 15% below the measured edge of absorption, by our tests."], "structure": {"cell": {"a": 8.446, "b": 6.765, "c": 5.602, "beta": 130}, "sites": [["Ta", "4i", 0.2798, 0, 0.379], ["O", "2a", 0, 0, 0], ["O", "4f", 0.25, 0.25, 0.5], ["O", "4i", 0.4109, 0, 0.2143]], "relaxed_in": "r²SCAN", "before_relaxation": {"source": "a calculated one from the Alexandria database", "space_group": "C2/m", "cell": {"a": 8.678, "b": 6.747, "c": 5.936, "beta": 131.65}, "sites": [["Ta", "4i", 0.2805, 0, 0.3805], ["O", "2a", 0, 0, 0], ["O", "4f", 0.25, 0.25, 0.5], ["O", "4i", 0.4084, 0, 0.2231]]}}, "values": {"formation_energy_eV_per_atom": -2.938, "energy_above_hull_meV_per_atom": 152, "cohesive_energy_eV_per_atom": 7.24, "band_gap_eV": 3.69, "gap_is_direct": false, "least_direct_gap_eV": 3.84, "density_g_per_cm3": 5.98, "volume_Å3_per_atom": 17.51, "magnetic_order": "none", "formation_energy_with_spin_orbit_eV_per_atom": -2.934, "band_gap_with_spin_orbit_eV": 3.67, "least_direct_gap_with_spin_orbit_eV": 3.81, "dimensions_of_bonding": 3, "is_polar": false, "nearest_neighbours_Å": {"Ta–O": 1.84}, "neighbours": {"Ta": "5 O at 1.84 to 2.09 Å [TaO₅ trigonal bipyramid]", "O1": "2 Ta at 1.91 Å (180° apart)", "O2": "2 Ta at 1.90 Å (180° apart)", "O3": "2 Ta at 1.84 and 2.09 Å (101° apart)"}, "shortest_distances_of_other_pairs_Å": {"Ta–Ta": 3.03}, "lowest_mixture_of_other_formulas": [{"formula": "Ta12O29", "space_group": "C2/m", "share_of_atoms": 0.651, "formation_energy_eV_per_atom": -3.042, "structure_is_by_analogy": true}, {"formula": "Ta3O8", "space_group": "Pmma", "share_of_atoms": 0.349, "formation_energy_eV_per_atom": -2.861, "structure_is_from": "the Materials Project"}], "energy_above_that_mixture_meV_per_atom": 40}, "measured": ["Measured on Ta2O5 (phase not stated): band gap 4.0 eV (n-type).", "Measured on Ta2O5 (Amm2): band gap 4.0 eV (powder, diffuse reflectance).", "Measured on Ta2O5 (phase not stated): band gap 4.2 eV (300 K).", "Measured on Ta2O5 (phase not stated): cohesive energy 7.16 eV per atom (atomization enthalpy at 298 K, from measured heats, thermochemical cycle).", "Measured on Ta2O5 (rhombic): cohesive energy 7.1745 eV per atom (0 K).", "Measured on Ta2O5 (phase not stated): density 8.2 g/cm³ (printed as specific gravity).", "Measured on Ta2O5 (orthorhombic): density 8.02 g/cm³ (theoretical density).", "Measured on Ta2O5 (orthorhombic): density 8 g/cm³.", "Measured on Ta2O5 (phase not stated): formation enthalpy -486 kcal/mol (298 K).", "Measured on Ta2O5 (β): formation enthalpy -489 kcal/mol (powder, 298.15 K, combustion bomb calorimetry).", "Measured on Ta2O5 (phase not stated): formation enthalpy -489 kcal/mol (298 K).", "Measured on Ta2O5 (Pmmm): volume 12.73 Å³/atom (diffraction)."], "notes_on_the_results": {"notes": ["Through its 5 O, Ta shares an edge with 1 Ta, and corners with 3 Ta (Ta–O–Ta 180°).", "The crystal lies 152 meV per atom above another structure of this formula, one built by analogy with a form of Nb₂O₅, in space group C2/c. That structure has a formation energy of −3.090 eV per atom and 12.0 Å³ per atom, and is listed with 14 atoms in its primitive cell. On its own mesh of k-points, that structure's gap is 3.7 eV in r²SCAN.", "No moments survive from a start with parallel spins.", "The band gap is indirect, from Γ to the zone-boundary point k = (1, 0, −0.5). The least direct gap lies at the zone-boundary point k = (1, 0, −0.5). Here k is in the reciprocal axes of the conventional cell."]}, "run_times": {"relaxation_and_ground_state": ["The learned potential PET-MAD, first guess at the structure, which DFT may not use (7 atoms): 14 s on 4 vCPUs (AMD EPYC).", "r²SCAN single point, 3 runs (7 atoms): from 5 s (45 k-points) to 10 s (7×7×7 k-mesh) on 4 vCPUs (AMD EPYC), summing to 21 s.", "r²SCAN relaxation (7 atoms, 72 k-points, 7 steps): 10 s on 4 vCPUs (AMD EPYC).", "r²SCAN single point with band energies, 3 runs (7 atoms, 72 k-points): from 6 s (bands at 15 k-points) to 11 s (bands at 150 k-points) on 4 vCPUs (AMD EPYC), summing to 24 s.", "r²SCAN+SOC single point with band energies (7 atoms, 45 k-points, bands at 11 k-points): 9 s on 4 vCPUs (AMD EPYC).", "Together these used 5.2 vCPU-minutes."]}}